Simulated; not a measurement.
{"formula": "Nb3B4", "space_group": "Immm", "property": "plasma frequency and Fermi velocity", "method": {"name": "r²SCAN", "program": "The DFT code and BoltzTraP2 26.3.1", "known_error": "In our tests on 28 metals, its plasma frequencies missed the measured ones by 13% in the median and were mostly too high, most of all in the magnets Fe and FeSn, at 1.7 and 2.6 times the measured."}, "notes": ["BoltzTraP2 interpolated the bands from 484 irreducible k-points. The sums over the Fermi surface are at 300 K, without spin–orbit coupling. The plasma frequency is Drude's, unscreened. All electrons are taken to have one mean free path λ, which isn't calculated. Correlations that make electrons heavier are left out."], "structure": {"cell": {"a": 3.145, "b": 3.304, "c": 14.088}, "sites": [["Nb", "2a", 0, 0, 0], ["Nb", "4j", 0.5, 0, 0.185], ["B", "4i", 0, 0, 0.4359], ["B", "4j", 0.5, 0, 0.3675]], "relaxed_in": "r²SCAN", "starting_structure": "a calculated one from the Materials Project"}, "values": {"plasma_frequency_eV": 5.68, "rms_fermi_velocity_1e5_m_per_s": 6.85, "resistivity_times_mean_free_path_1e-16_ohm_m2": 10.9, "lowest_plasma_frequency_eV": 5.28, "highest_plasma_frequency_eV": 6.26, "resistivity_times_mean_free_path_along_best_axis_1e-16_ohm_m2": 8.87, "resistivity_times_mean_free_path_along_worst_axis_1e-16_ohm_m2": 13.0}, "ground_state": {"method": "r²SCAN", "program": "dft", "energy_above_hull_meV_per_atom": 0, "magnetic_order": "none"}, "notes_on_the_results": {"notes": ["The plasma frequency is 6.26 eV along a, 5.46 along b and 5.28 along c, with a root mean square of 5.68.", "The resistivity times λ is 8.87 × 10⁻¹⁶ Ω m² along a, 11.7 along b and 13.0 along c, with a harmonic mean of 10.9."]}, "run_times": {"this_property": ["r²SCAN single point with band energies, 2 runs (7 atoms, 640 k-points): 9 s (bands at 192 k-points) and 13 s (bands at 320 k-points) on 4 vCPUs (AMD EPYC).", "r²SCAN single point with band energies (7 atoms, 640 k-points, bands at 484 k-points): 8 s on 16 vCPUs (AMD EPYC).", "BoltzTraP2, band interpolation and Boltzmann transport, 2 runs (7 atoms, 4 bands): 11 s (192 irreducible k-points) and 12 s (484 irreducible k-points) on 4 vCPUs (AMD EPYC).", "Together these used 5.1 vCPU-minutes."]}}